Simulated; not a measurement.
{"formula": "CoRh4Ir4", "space_group": "I4/mmm", "property": "relaxed structure and formation energy", "method": {"name": "r²SCAN", "program": "our DFT code", "known_error": "On magnetic metals in our tests, it missed measured formation enthalpies by 0.08 eV per atom and volumes by 2% on average. Its competing phases and elements may have used any of our builds. Put on one zero, their energies agreed within 0.13 meV per atom in nine of ten, but about one magnetic run in fifty ended in another state."}, "notes": ["A learned potential took the relaxation's first steps, and DFT finished it. No distortion of lower symmetry was looked for, except any that an order of spins or orbitals brings, so the crystal may be unstable against one.", "The values with spin–orbit coupling rest on a further run, with no atom moved and the spins started along c. All the others leave it out. In our tests on six compounds, our DFT code and VASP differed by 0.01 eV per atom on average in the coupling's effect on the formation energy.", "The hull is built from a list of measured and predicted phases of these elements, in the same method. Most of those were relaxed by a learned potential and then loosely by DFT, which in a few left the potential's cell as it was.", "In our tests the cohesive energies of 22 transition metals missed by 0.4 eV per atom on average, and a compound carries its elements' errors in proportion.", "The states at the Fermi level are averaged over about 0.1 eV.", "The formation energy is relative to ferromagnetic fcc Co (lower in r²SCAN than its usual form), fcc Rh and fcc Ir.", "Our list of phases has no other structure of this formula, so none was compared.", "r²SCAN puts the magnetic metals Cr, Fe and Co too low in energy beside many of their compounds, so one that has been made can seem unstable, most of all where that element is among its competing phases. In our tests, the formation energies of CoSb, Co₂P, Zr₂Co, HfCo₂, FeGe, FeSi and Cr₃Si lay about 0.1 to 0.2 eV per atom above measured ones, but those of Pt's alloys with Cr or Fe (CrPt₃, FePt, FePt₃ and Fe₃Pt) lay about as far below.", "r²SCAN can give a metal moments that are too large, or that the real one lacks, and can choose the wrong order."], "values": {"formation_energy_eV_per_atom": -0.004, "energy_above_hull_meV_per_atom": 24, "cohesive_energy_eV_per_atom": 6.11, "band_gap_eV": 0.0, "states_at_fermi_level_per_eV_per_atom": 1.05, "unenhanced_sommerfeld_coefficient_mJ_per_K2_per_mol_of_atoms": 2.47, "density_g_per_cm3": 16.74, "volume_Å3_per_atom": 13.66, "magnetic_order": "antiferromagnetic", "kind_of_order_is_decided_in_this_method": true, "net_moment_μB_per_formula_unit": 0.0, "formation_energy_with_spin_orbit_eV_per_atom": -0.017, "band_gap_with_spin_orbit_eV": 0.0, "states_at_fermi_level_with_spin_orbit_per_eV_per_atom": 1.04, "dimensions_of_bonding": 3, "is_polar": false, "nearest_neighbours_Å": {"Co–Rh": 2.65, "Ir–Ir": 2.66}, "neighbours": {"Co": "4 Rh at 2.65 Å and 8 Ir at 2.67 Å [cuboctahedron]", "Rh": "1 Co at 2.65 Å, 6 Ir (4 at 2.67 and 2 at 2.69 Å) and 5 Rh (4 at 2.72 and 1 at 2.75 Å) [cuboctahedron]", "Ir": "4 Ir (2 at 2.66 and 2 at 2.70 Å), 6 Rh (4 at 2.67 and 2 at 2.69 Å) and 2 Co at 2.67 Å [cuboctahedron]"}, "shortest_distances_of_other_pairs_Å": {"Co–Co": 3.79}, "lowest_mixture_of_other_formulas": [{"formula": "Rh4Ir5", "space_group": "I4/mmm", "share_of_atoms": 0.762, "formation_energy_eV_per_atom": -0.028, "structure_is_from": "OQMD"}, {"formula": "Co7Rh6", "space_group": "R-3m", "share_of_atoms": 0.206, "formation_energy_eV_per_atom": -0.029, "structure_is_from": "our own calculations"}, {"formula": "RhIr2", "space_group": "Immm", "share_of_atoms": 0.032, "formation_energy_eV_per_atom": -0.027, "structure_is_from": "Alexandria"}], "energy_above_that_mixture_meV_per_atom": 24}, "structure": {"cell": {"a": 8.054, "c": 3.791}, "sites": [["Co", "2a", 0, 0, 0], ["Rh", "8i", 0.3291, 0, 0], ["Ir", "8h", 0.3346, 0.3346, 0]], "relaxed_in": "r²SCAN", "before_relaxation": {"source": "a calculated one from the Alexandria database", "space_group": "I4/mmm", "cell": {"a": 8.113, "c": 3.819}, "sites": [["Co", "2a", 0, 0, 0], ["Rh", "8i", 0.3288, 0, 0], ["Ir", "8h", 0.3352, 0.3352, 0]]}}, "run_times": {"relaxation_and_ground_state": ["The learned potential PET-OMat, first guess at the structure, which DFT may not use (9 atoms): 11 s on 4 vCPUs (Intel Xeon).", "Our DFT code, r²SCAN single point, 5 runs (9 atoms): from 8 s (375 k-points, light settings) to 15 s (648 k-points, spin-polarised) on 4 vCPUs (AMD EPYC), summing to 63 s.", "Our DFT code, r²SCAN single point, 4 runs (18 atoms, spin-polarised): from 11 s to 29 s (both of those: 192 k-points, light settings) on 16 vCPUs (AMD EPYC), summing to 78 s.", "Our DFT code, r²SCAN relaxation, 2 runs (spin-polarised): 12 s (9 atoms, 320 k-points, 5 steps) and 24 s (18 atoms, 350 k-points, 4 steps) on 16 vCPUs (AMD EPYC).", "Our DFT code, r²SCAN single point with band energies (18 atoms, 350 k-points, bands at 99 k-points, spin-polarised): 47 s on 16 vCPUs (AMD EPYC).", "Our DFT code, r²SCAN single point with density of states (18 atoms, 108 k-points, 864-point k-mesh for the density of states, spin-polarised): 27 s on 16 vCPUs (AMD EPYC).", "Our DFT code, r²SCAN+SOC single point with density of states (18 atoms, 108 k-points, 864-point k-mesh for the density of states): 91 s on 16 vCPUs (AMD EPYC).", "Together these used 79 vCPU-minutes."]}}